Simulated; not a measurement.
{"formula": "CsMg4SbAs2", "space_group": "P4/mmm", "property": "refractive index and optical absorption", "method": {"name": "r²SCAN+rVV10 by independent particles, moved to HSE06's gap, without excitons, local fields, phonons or spin–orbit coupling", "program": "dft", "known_error": "In our tests on 54 crystals with direct gaps over 1.2 eV, it missed the refractive index measured below the gap by 3% on average, while Abbe numbers were about a quarter too high, and absorption near the edge was often only half the measured."}, "notes": ["If p, d or f levels of Sb form a band edge, spin–orbit coupling mixes them, which can brighten a weak or forbidden transition, though not one that parity forbids, and can shrink the spread between polarisations.", "The onsets share the error of HSE06's gap. In our tests on 150 semiconductors to which it gave 1 to 4 eV, HSE06 missed the measured gap by 0.3 eV on average, and was up to about 1 eV too narrow in ionic ones.", "The remaining notes are on the crystal's structure and ground state.", "The gap in r²SCAN+rVV10 is typically 20 to 30% too narrow, by our tests."], "caution": "Some of these results are doubtful; see the notes after them.", "structure": {"cell": {"a": 4.544, "c": 10.981}, "sites": [["Cs", "1a", 0, 0, 0], ["Mg", "4i", 0, 0.5, 0.3319], ["Sb", "1b", 0, 0, 0.5], ["As", "2h", 0.5, 0.5, 0.2117]], "relaxed_in": "r²SCAN+rVV10", "starting_structure": "a calculated one from the Open Quantum Materials Database"}, "values": {"refractive_index_at_long_wavelengths": 2.73, "electronic_permittivity": 7.43, "refractive_index_at_589_nm": 3.05, "refractive_index_at_589_nm_by_polarisation": {"across c": 3.03, "along c": 3.08}, "birefringence_at_long_wavelengths": 0.001, "birefringence_at_589_nm": 0.043, "abbe_number": null, "onset_of_direct_absorption_at_1_per_μm_eV": 1.72, "onset_above_band_gap_eV": 0.19, "onset_of_direct_absorption_at_10_per_μm_eV": 3.12, "direct_absorption_at_589_nm_per_μm": 1.5, "efficiency_of_an_ideal_solar_cell_0.5_μm_thick_by_direct_absorption_percent": 20.9}, "ground_state": {"method": "r²SCAN+rVV10", "program": "dft", "energy_above_hull_meV_per_atom": 31, "magnetic_order": "none"}, "notes_on_the_results": {"notes": ["Every transition is moved up by 0.23 eV, which makes the least direct gap 1.53 eV, as in HSE06. That is also its band gap.", "The transition across r²SCAN+rVV10's least direct gap, at Γ, is weak: its Kane energy 2|p|²/m is 0.37 eV, as a mean over polarisations (0.00 across c and 1.1 along c). The first transition at that point whose mean Kane energy is 1 eV or more lies 0.10 eV higher.", "Some polarisation reaches 1 per μm at 1.70 eV, and at 2.48 eV all of them do, a spread of 0.78 eV. By axis, it is first reached at 1.70 eV across c and 2.48 eV along c. In between, the strongest absorption falls back to 1.1 per μm, at 2.42 eV.", "Up to 9 eV, the mean ε₂, smoothed by 0.1 eV, has peaks of 0.41 at 2.0 eV and 20 at 4.0 eV.", "Light of 589 nm lies above the direct gap, so the index there is the real part of a complex one, which we haven't tested and which can change fast with the wavelength. The mean index rises by 0.3246 from 656 to 486 nm, for an Abbe number of 6.3, which doesn't count, since the crystal absorbs at or near those wavelengths.", "Sunlight (AM1.5G) offers 28.0 mA/cm² above the band gap of 1.53 eV, of which a film 500 nm thick on a mirror, with no reflection at its front, absorbs 18.6. With only the radiative loss of a perfect absorber with that gap, a film's efficiency would be 20.9%.", "Spin–orbit coupling, which is left out, narrows the least direct gap by 0.10 eV, and may move the onsets by as much."]}, "run_times": {"this_property": ["HSE06 single point with band energies (8 atoms, 72 k-points, bands at 4 k-points): 20 s on 16 vCPUs (Intel Xeon).", "r²SCAN+rVV10 single point with independent-particle optics (8 atoms, 72 k-points, 88 bands, k·p interpolation between the k-points): 52 s on 4 vCPUs (Intel Xeon).", "r²SCAN+rVV10 single point with independent-particle optics (8 atoms, 72 k-points, 1 k-point for the optics, 13 empty bands): 24 s on 4 vCPUs (Intel Xeon).", "Together these used 10 vCPU-minutes."]}}